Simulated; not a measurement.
{"formula": "VOF3", "space_group": "Pca2_1", "property": "orbital make-up of the electronic states", "method": {"name": "r²SCAN+rVV10, with Löwdin's projections of the states", "program": "our DFT code", "known_error": "In our tests on 61 crystals, our DFT code and VASP agreed within 0.05 eV on a centre and 1 point on a share nine times in ten, but another choice of orbitals often changes a share by 10 to 60% of itself, and typically moves a centre by 0.1 eV, or by 0.3 for an early metal's d and 0.7 for a metal's p."}, "notes": ["Our DFT code projects the states on free atoms' orbitals, made orthogonal by Löwdin's method, and our own script averages over energy, so counts and shares are approximate.", "A shell's centre is the mean energy of the middle 80% of its filled states, over all its element's atoms, and its marks are the means around their 10% and 90% points. Its count includes its share of the bonds, so a formally empty shell has one too.", "What a shell has below the lowest energy that is counted, as in the 2s bands of N, O and F, is left out, so its count can be short.", "Energies are from the valence-band top, and states are counted down to −12 eV. A shell may have gaps between its marks, so its centre is a mean and needn't be a level. Weight in a distant band can pull a mark far out, and the centre too.", "The shares of the highest filled and the lowest empty state are means over any states that are degenerate with them. Those within 0.3 eV can differ, since a flatter band nearby can outweigh that state.", "The rest of the states lies in shells that aren't named, such as most elements' outer s, or in no orbital, as between the atoms. Most metals' empty p shells aren't projected on, so their neighbours' counts and shares take in part of that weight.", "The remaining notes are on the crystal's structure and ground state.", "In our tests on thirteen oxides of pentavalent V, the gap in r²SCAN was from 13% narrower than the measured one to 30% wider, and more often wider."], "caution": "The crystal's structure or ground state is in some doubt; see the notes after the results.", "values": {"filled_shells": {"V 3d": {"electrons_per_atom": 2.8, "centre_eV": -2.87, "lower_mark_eV": -4.3, "upper_mark_eV": -1.0}, "O 2p": {"electrons_per_atom": 4.4, "centre_eV": -1.29, "lower_mark_eV": -3.1, "upper_mark_eV": -0.3}, "F 2p": {"electrons_per_atom": 5.4, "centre_eV": -2.32, "lower_mark_eV": -4.1, "upper_mark_eV": -0.8}}, "shares_within_0.3_eV_of_the_valence_band_top_percent": {"O 2p": 53, "F 2p": 42, "V 3d": 4, "the rest": 1}, "shares_within_0.3_eV_of_the_conduction_band_bottom_percent": {"V 3d": 78, "F 2p": 19, "O 2p": 1, "the rest": 2}, "shares_of_the_highest_filled_state_percent": {"O 2p": 53, "F 2p": 43, "V 3d": 3, "the rest": 1}, "shares_of_the_lowest_empty_state_percent": {"V 3d": 80, "F 2p": 17, "O 2p": 1, "the rest": 1}}, "structure": {"cell": {"a": 7.087, "b": 4.869, "c": 8.077}, "sites": [["V", "4a", -0.0194, 0.03, 0], ["O", "4a", 0.0486, 0.8516, 0.3219], ["F", "4a", 0.0843, 0.72, 0.641], ["F", "4a", 0.0703, 0.7009, 0.9792], ["F", "4a", 0.2602, 0.1406, 0.5355]], "relaxed_in": "r²SCAN+rVV10", "starting_structure": "a calculated one from the Materials Project"}, "ground_state": {"method": "r²SCAN+rVV10", "program": "our DFT code", "energy_above_hull_meV_per_atom": 49, "magnetic_order": "none"}, "notes_on_the_results": {"notes": ["The remaining notes are on the crystal's structure and ground state.", "The crystal lies 49 meV per atom above another structure of this formula, one from our own calculations in space group P2_1/c.", "Another structure of this formula, one from the Materials Project in space group P2_1/c, lies 32 meV per atom below the crystal."]}, "run_times": {"this_property": ["Our DFT code, r²SCAN+rVV10 single point with density of states (20 atoms, 60 k-points, 672-point k-mesh for the density of states): 55 s on 16 vCPUs (Intel Xeon)."]}}